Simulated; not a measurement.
{"formula": "MgAs2", "space_group": "I4_122", "property": "point defect", "of": {"defect": "O on As's site"}, "method": {"name": "DD-RSH-CAM supercell at one k-point, with the atoms held where r²SCAN left them after a search in PBEsol, and corrected for its size", "program": "VASP 6.6.1, with our DFT code for the band gap and the permittivities, and pydefect 0.10.1 for the correction", "known_error": "Seventeen donors' levels were 0.19 eV from measured ones on average, but the six deeper than 0.1 eV were 0.4 off and the worst 1.7."}, "notes": ["Charges from +1 to −1 were calculated, in a supercell of 48 atoms whose images lie 11.2 Å apart. There, at one mean-value k-point, away from Γ, VASP relaxed twelve defect structures with PBEsol, and then, with r²SCAN, the best at each charge that the defect held. A relaxation stops, often at its first step in the second functional, once it is predicted to gain under 4 meV more in the first or 8 meV in the second, and that gain is counted. One that runs out of steps may have up to 50 meV left. The size correction (after Kumagai and Oba) uses a static permittivity of 12.4 to 14.0 by axis.", "Only the nearest neighbours are listed, so longer bonds may be left out.", "The remaining notes are on the crystal's structure and ground state.", "The gap in r²SCAN is typically 20 to 30% too narrow, by our tests."], "caution": "Some of these results are doubtful; see the notes after them.", "structure": {"cell": {"a": 7.945, "c": 4.602}, "sites": [["Mg", "4a", 0, 0, 0], ["As", "8f", 0.4432, 0.25, 0.125]], "relaxed_in": "r²SCAN", "starting_structure": "a calculated one from the Alexandria database"}, "values": {"host_band_gap_eV": 1.59, "stable_charges": [1, 0, -1], "transition_levels": [{"charges": "+1/0", "above_valence_band_eV": 0.56, "below_conduction_band_eV": 1.03}, {"charges": "0/-1", "above_valence_band_eV": 0.75, "below_conduction_band_eV": 0.84}]}, "ground_state": {"method": "r²SCAN", "program": "our DFT code", "energy_above_hull_meV_per_atom": 46, "magnetic_order": "none"}, "notes_on_the_results": {"notes": ["VASP then ran DD-RSH-CAM on three of the defect's structures and on the perfect cell, with the atoms held. Those are the states that were stable in r²SCAN or might become so, and the hybrid hasn't tested any other charge. The valence-band top is the perfect cell's highest level, moved by r²SCAN's step from its k-point to the true top, and the gap of 1.6 eV is DD-RSH-CAM's by our DFT code. DD-RSH-CAM's share of exact exchange falls from 100% at short range to 11% at long range, which is the inverse of the crystal's electronic permittivity, and is half way between at 0.4 Å.", "As the Fermi level rises through the gap, the defect's charge goes from +1 to 0, then −1. (+1/0) lies 0.56 eV above the valence-band top and 1.03 eV below the conduction-band bottom. (0/−1) lies 0.75 eV above the valence-band top and 0.84 eV below the conduction-band bottom.", "Counting from the valence-band top, the study from r²SCAN's energies, in HSE06's gap of 1.5 eV, has (+1/0) at 0.44 eV; (0/−1) at 0.72 eV. That puts (+1/0) 1.05 eV and (0/−1) 0.77 eV below HSE06's conduction-band bottom.", "At a charge of +1, it has 2 As at 2.00 Å and 2 Mg at 2.34 to 2.40 Å, where As had 2 As at 2.46 Å and 2 Mg at 2.67 Å, and lies 0.4 Å off the site. At a charge of 0, with one unpaired electron and 53% of the atoms' spin on one As, it has 1 As at 1.90 Å and 2 Mg at 2.00 to 2.03 Å, where As had 2 As at 2.46 Å and 2 Mg at 2.67 Å (of which 1 As is now 3.24 Å away), and lies 0.5 Å off the site, and one Mg atom has moved 1.1 Å towards the defect's site. At a charge of −1, it has 1 As at 1.90 Å and 2 Mg at 1.98 to 2.01 Å, where As had 2 As at 2.46 Å and 2 Mg at 2.67 Å (of which 1 As is now 3.43 Å away), and lies 0.7 Å off the site, and one Mg atom has moved 1.4 Å towards the defect's site.", "The charge 0 is stable by only 0.09 eV, which is within this method's error, so it may not be stable at all.", "The remaining notes are on the crystal's structure and ground state.", "Only estimates put some other structures of this formula higher, so one may still be lower. They rest on stored DFT results in our DFT code's r²SCAN+rVV10, shifted by a fit to the scale of our DFT code's r²SCAN. Only the shift depends on structures that a learned potential relaxed."]}, "run_times": {"this_property": ["Our DFT code, r²SCAN DFPT permittivity and Born charges with their ground state (6 atoms, 160 k-points, 640-point k-mesh for the density and further k-points of its own for the field's response): 70 s on 4 vCPUs (AMD EPYC).", "Our DFT code, RPA@r²SCAN dielectric matrix at one q-point with its ground state (6 atoms, 3 k-points, 1,304 empty bands, 150 eV screening cutoff): 15 s on 16 vCPUs (Intel Xeon).", "Our DFT code, DD-RSH-CAM single point (6 atoms, 6×6×6 k-mesh): 38 s on 16 vCPUs (Intel Xeon).", "Our DFT code, DD-RSH-CAM's screened stand-in single point with band energies (6 atoms, 6×6×6 k-mesh, bands at 2 k-points): 93 s on 16 vCPUs (Intel Xeon).", "Our DFT code, r²SCAN single point (6 atoms, 81 k-points): 4 s on 4 vCPUs (AMD EPYC 9R45).", "Our DFT code, HSE06 single point with band energies (6 atoms, 6×6×6 k-mesh, bands at 2 k-points): 69 s on 16 vCPUs (Intel Xeon).", "Our DFT code, r²SCAN single point with band energies (6 atoms, 192 k-points, bands at 4 k-points): 9 s on 4 vCPUs (Intel Xeon 6975P-C).", "Our DFT code, r²SCAN DFPT Γ-point phonons, permittivity and Born charges with their ground state (6 atoms, 160 k-points, 640-point k-mesh for the density and further k-points of its own for the field's response): 35 s on 16 vCPUs (AMD EPYC).", "pydefect, finite-size charge corrections, 13 runs: 1 to 3 s each on 4 vCPUs (AMD EPYC), summing to 25 s.", "Its runs, timed or not, include those on the perfect crystal, and the semilocal search for the defect's structures."]}}